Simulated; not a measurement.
{"formula": "ScPtSb", "space_group": "F-43m", "property": "point defect", "of": {"defect": "As on Sb's site"}, "method": {"name": "r²SCAN supercell at one k-point, searched from several starting structures in PBEsol, corrected for its size, and set against HSE06's band edges", "program": "VASP 6.6.1, with our DFT code for the band edges and the permittivity, and pydefect 0.10.1 for the correction", "known_error": "This sort of defect wasn't checked systematically, but donors' levels deeper than 0.1 eV were 0.4 eV from measured ones on average, and anion vacancies' 0.6 eV; formation energies were 0.5 eV off for Schottky and Frenkel pairs, nearly all in halides, and a like calculation of neutral oxygen vacancies was 0.8 eV off."}, "notes": ["An electron that might trap itself beside it wasn't sought. Only the nearest neighbours are listed, so longer bonds may be left out.", "The remaining notes are on the crystal's structure and ground state.", "With spin–orbit coupling a gap in r²SCAN is usually too narrow, so it needn't be nearer the real one than the gap without."], "caution": "The crystal's structure or ground state is in some doubt; see the notes after the results.", "structure": {"cell": {"a": 6.352}, "sites": [["Sc", "4a", 0, 0, 0], ["Pt", "4c", 0.25, 0.25, 0.25], ["Sb", "4b", 0.5, 0.5, 0.5]], "relaxed_in": "r²SCAN", "starting_structure": "a calculated one from the Materials Project"}, "values": {"host_band_gap_eV": 0.94, "stable_charges": [0], "transition_levels": [], "formation_energy_with_fermi_level_at_valence_band_top_eV": {"0": 0.16}, "formation_energy_with_fermi_level_in_mid_gap_eV": 0.16, "growth_for_these_energies": {"favours_the_defect": "most", "chemical_potentials_from_elements_at_0_K_eV": {"As": -0.58, "Sb": -0.69}, "in_equilibrium_with": ["solid PtAs₂ from the Materials Project", "solid ScAs from the Materials Project", "solid ScPt₃ from the Materials Project"]}}, "ground_state": {"method": "r²SCAN", "program": "our DFT code", "energy_above_hull_meV_per_atom": 0, "magnetic_order": "none"}, "notes_on_the_results": {"notes": ["Charges from +2 to −2 were calculated, in a supercell of 48 atoms whose images lie 11.0 Å apart. There, at one mean-value k-point, away from Γ, VASP relaxed 13 defect structures with PBEsol, and then, with r²SCAN, the best at each charge that the defect held. A relaxation stops, often at its first step in the second functional, once it is predicted to gain under 4 meV more in the first or 8 meV in the second, and that gain is counted. One that runs out of steps may have up to 50 meV left. The size correction (after Kumagai and Oba) uses a static permittivity of 18.7.", "Aligned by the mean electrostatic potential, HSE06's valence-band top lies 0.06 eV below r²SCAN's, and its conduction-band bottom 0.12 eV above r²SCAN's, whose gap is 0.76 eV with the supercell's settings. These values leave out spin–orbit coupling, which narrows the ground state's gap by 0.16 eV. Unless it is said below, a deep level stays put while those edges move, so its depth changes by that edge's shift.", "The defect is neutral at every Fermi level, with no level in the gap.", "At a charge of 0, it has 4 Pt at 2.71 Å and 6 Sc at 3.14 Å, where Sb had 4 Pt at 2.75 Å and 6 Sc at 3.18 Å.", "The remaining notes are on the crystal's structure and ground state.", "Without spin–orbit coupling, a narrow gap in r²SCAN of a compound of Sb, Te, Hg or Tl can be too wide as well as too narrow."]}, "run_times": {"this_property": ["Our DFT code, r²SCAN single point (3 atoms, 5×5×5 k-mesh): 4 s on 4 vCPUs (Intel Xeon).", "Our DFT code, HSE06 single point (3 atoms, 6×6×6 k-mesh): 6 s on 16 vCPUs (AMD EPYC).", "Our DFT code, r²SCAN single point with band energies (3 atoms, 7×7×7 k-mesh, bands at 4 k-points): 6 s on 4 vCPUs (AMD EPYC).", "Our DFT code, r²SCAN DFPT Γ-point phonons, permittivity and Born charges with their ground state (3 atoms, 7×7×7 k-mesh, further k-points of its own for the field's response): 21 s on 4 vCPUs (Intel Xeon).", "pydefect, finite-size charge corrections, 12 runs: 1 to 2 s each on 4 vCPUs (AMD EPYC), summing to 14 s.", "Its runs, timed or not, include those on the perfect crystal, and any on an element, but not those behind its hull of competing phases."]}}